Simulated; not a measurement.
{"formula": "IrTaO4", "space_group": "I4_1md", "property": "orbital make-up of the electronic states", "method": {"name": "r²SCAN, with Löwdin's projections of the states", "program": "our DFT code", "known_error": "In our tests on 61 crystals, our DFT code and VASP agreed within 0.05 eV on a centre and 1 point on a share nine times in ten, but another choice of orbitals often changes a share by 10 to 60% of itself, and typically moves a centre by 0.1 eV, or by 0.3 for an early metal's d and 0.7 for a metal's p."}, "notes": ["Our DFT code projects the states on free atoms' orbitals, made orthogonal by Löwdin's method, and our own script averages over energy, so counts and shares are approximate.", "A shell's centre is the mean energy of the middle 80% of its filled states, over all its element's atoms, and its marks are the means around their 10% and 90% points. Its count includes its share of the bonds, so a formally empty shell has one too.", "What a shell has below the lowest energy that is counted, as in the 2s bands of N, O and F, is left out, so its count can be short.", "Energies are from the valence-band top, and states are counted down to −12 eV. A shell may have gaps between its marks, so its centre is a mean and needn't be a level. Weight in a distant band can pull a mark far out, and the centre too.", "The shares of the highest filled and the lowest empty state are means over any states that are degenerate with them. Those within 0.3 eV can differ, since a flatter band nearby can outweigh that state.", "The rest of the states lies in shells that aren't named, such as most elements' outer s, or in no orbital, as between the atoms. Most metals' empty p shells aren't projected on, so their neighbours' counts and shares take in part of that weight.", "These states are calculated without spin–orbit coupling, which would split Ir 5d and Ta 5d.", "The remaining notes are on the crystal's structure and ground state.", "In our tests on compounds of Rh, Ir, Pd, Pt or Au with oxygen or a halogen, the gap in r²SCAN was typically 30 to 50% narrower than HSE06's, which may itself be too wide.", "With spin–orbit coupling a gap in r²SCAN is usually too narrow, so it needn't be nearer the real one than the gap without."], "structure": {"cell": {"a": 6.756, "c": 5.97}, "sites": [["Ir", "4a", 0, 0, 0], ["Ta", "4a", 0, 0, 0.4809], ["O", "8b", 0, 0.1978, 0.7387], ["O", "8b", 0, 0.2054, 0.2591]], "relaxed_in": "r²SCAN", "starting_structure": "a calculated one from the Alexandria database"}, "values": {"filled_shells": {"Ir 5d": {"electrons_per_atom": 7.0, "centre_eV": -3.15, "lower_mark_eV": -7.8, "upper_mark_eV": -0.5}, "Ta 5d": {"electrons_per_atom": 2.4, "centre_eV": -6.09, "lower_mark_eV": -8.3, "upper_mark_eV": -1.8}, "O 2p": {"electrons_per_atom": 4.9, "centre_eV": -5.49, "lower_mark_eV": -8.0, "upper_mark_eV": -2.7}}, "shares_within_0.3_eV_of_the_valence_band_top_percent": {"Ir 5d": 62, "O 2p": 32, "Ta 5d": 5, "the rest": 1}, "shares_within_0.3_eV_of_the_conduction_band_bottom_percent": {"Ta 5d": 43, "Ir 5d": 33, "O 2p": 16, "the rest": 8}, "shares_of_the_highest_filled_state_percent": {"Ir 5d": 62, "O 2p": 37, "Ta 5d": 1, "the rest": 1}, "shares_of_the_lowest_empty_state_percent": {"Ta 5d": 46, "Ir 5d": 32, "O 2p": 15, "the rest": 7}}, "ground_state": {"method": "r²SCAN", "program": "our DFT code", "energy_above_hull_meV_per_atom": 95, "magnetic_order": "none"}, "run_times": {"this_property": ["Our DFT code, r²SCAN single point with density of states (12 atoms, 6×6×6 k-mesh, 13×13×13 k-mesh for the density of states): 17 s on 16 vCPUs (AMD EPYC)."]}}